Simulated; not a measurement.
{"series": "Single impacts of Ar at 50 eV on Mo(110), at 55° from the normal, aimed at point 1 of an evenly scattered sequence", "what_changes": "the surface's ending or coverage, and with it the atoms at the aim", "about": "These values are gathered from the members' own records, and the series may have further members that aren't given here. A pair of members is compared in the methods that have both. The methods disagree on it if two put it in opposite orders, each by more than any stated margin, and it's otherwise too close to tell if one is within that margin. Signs are counted likewise. A percentage is null where the mean size is within the margin. Agreement between methods doesn't show that they're right.", "quantities": [{"quantity": "the share of its energy that the projectile takes away, in %", "methods_and_checks": [{"for": ["Mo(110), with half a layer of O in threefold hollows (2×1)"], "about": "Each value is from one trajectory of a neutral atom into a slab at rest, by Born–Oppenheimer dynamics in VASP in the functional that is named. It hasn't been checked against measurements. The periodic cells are small, which can change what leaves and the damage. Such cells were tested against much larger ones with Ar, on a learned potential. Where either cell lost an atom off its top, both lost as many in about 70%. The counts of broken bonds differed by 28% of their mean. Bonds are judged by distance."}, {"for": ["bare Mo(110)"], "about": "Each value is from one trajectory of a neutral atom into a slab at rest, by Born–Oppenheimer dynamics in VASP in the functional that is named. In r²SCAN this method passed our check against measured scattering and trapping of noble gases on Pt and W, which doesn't test damage or sputtering. The periodic cells are small, which can change what leaves and the damage. Such cells were tested against much larger ones with Ar, on a learned potential. Where either cell lost an atom off its top, both lost as many in about 70%. The counts of broken bonds differed by 28% of their mean. Bonds are judged by distance."}], "members": [{"member": "Mo(110), with half a layer of O in threefold hollows (2×1)", "note": "In r²SCAN: The Ar is reflected, and keeps 25.85 eV (51.7% of its energy). Nothing else leaves within 439 fs. Once relaxed, atoms of the slab that have moved by over 1 Å: 3 O (the deepest began 1.1 Å above the host's top). The furthest move is 3.04 Å. Bonds between its remaining atoms that are broken: 4 Mo–O. New ones: 4 Mo–O (1.99 to 2.07 Å).", "r²SCAN": 51.7}, {"member": "bare Mo(110)", "note": "In r²SCAN: The Ar is reflected, and keeps 42.05 eV (84.1% of its energy). Nothing else leaves within 170 fs. No bond is left broken or new.", "r²SCAN": 84.1}]}, {"quantity": "the projectile's greatest depth beneath the top layer of Mo atoms, in Å", "methods_and_checks": [{"for": ["Mo(110), with half a layer of O in threefold hollows (2×1)"], "about": "Each value is from one trajectory of a neutral atom into a slab at rest, by Born–Oppenheimer dynamics in VASP in the functional that is named. It hasn't been checked against measurements. That layer's height is the one above which the slab at rest has about one such atom per 30 Å²."}, {"for": ["bare Mo(110)"], "about": "Each value is from one trajectory of a neutral atom into a slab at rest, by Born–Oppenheimer dynamics in VASP in the functional that is named. In r²SCAN this method passed our check against measured scattering and trapping of noble gases on Pt and W, which doesn't test damage or sputtering. That layer's height is the one above which the slab at rest has about one such atom per 30 Å²."}], "members": [{"member": "Mo(110), with half a layer of O in threefold hollows (2×1)", "note": "Its highest Mo, which is bonded to 10 Mo and 2 O, lies 0.0 Å above that layer, and its highest atom of any kind 1.1 Å.", "r²SCAN": -1.5}, {"member": "bare Mo(110)", "note": "Its highest Mo, which is bonded to 10 Mo, lies 0.0 Å above that layer, and its highest atom of any kind 0.0 Å.", "r²SCAN": -1.41}]}, {"quantity": "the greatest kinetic energy of any of the slab's atoms, in eV", "methods_and_checks": [{"for": ["Mo(110), with half a layer of O in threefold hollows (2×1)"], "about": "Each value is from one trajectory of a neutral atom into a slab at rest, by Born–Oppenheimer dynamics in VASP in the functional that is named. It hasn't been checked against measurements."}, {"for": ["bare Mo(110)"], "about": "Each value is from one trajectory of a neutral atom into a slab at rest, by Born–Oppenheimer dynamics in VASP in the functional that is named. In r²SCAN this method passed our check against measured scattering and trapping of noble gases on Pt and W, which doesn't test damage or sputtering."}], "members": [{"member": "Mo(110), with half a layer of O in threefold hollows (2×1)", "r²SCAN": 6.02}, {"member": "bare Mo(110)", "r²SCAN": 5.96}]}, {"quantity": "the potential energy at the step with the greatest force on the projectile, in eV", "methods_and_checks": ["Single points in VASP on structures from one r²SCAN trajectory for each member, counted from the slab at rest and the projectile far away. All the methods share those structures, and what an impact leaves is partly chance, so their agreement doesn't make a jump between members a trend. No such energy has been checked against a measurement."], "members": [{"member": "Mo(110), with half a layer of O in threefold hollows (2×1)", "r²SCAN": 15.86, "r²SCAN+rVV10": 15.64, "PBEsol": 14.64, "RPBE": 16.3}, {"member": "bare Mo(110)", "r²SCAN": 12.45, "r²SCAN+rVV10": 12.25, "PBEsol": 11.63, "RPBE": 12.98}], "agreement": {"margin": 0.2, "all methods": {"on_each_member's_sign": {"agree": 2, "disagree": 0}, "on_each_pair's_order": {"agree": 1, "disagree": 0}}, "r²SCAN+rVV10 against r²SCAN": {"on_each_member's_sign": {"agree": 2, "disagree": 0}, "on_each_pair's_order": {"agree": 1, "disagree": 0}, "mean_difference": -0.21, "mean_absolute_difference_as_percent_of_the_mean_size": 1.5, "mean_absolute_difference_in_changes_between_members_as_percent_of_their_mean_size": 0.6}, "PBEsol against r²SCAN": {"on_each_member's_sign": {"agree": 2, "disagree": 0}, "on_each_pair's_order": {"agree": 1, "disagree": 0}, "mean_difference": -1.02, "mean_absolute_difference_as_percent_of_the_mean_size": 7.2, "mean_absolute_difference_in_changes_between_members_as_percent_of_their_mean_size": 11.7}, "RPBE against r²SCAN": {"on_each_member's_sign": {"agree": 2, "disagree": 0}, "on_each_pair's_order": {"agree": 1, "disagree": 0}, "mean_difference": 0.485, "mean_absolute_difference_as_percent_of_the_mean_size": 3.4, "mean_absolute_difference_in_changes_between_members_as_percent_of_their_mean_size": 2.6}}}]}